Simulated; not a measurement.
{"formula": "Fe4Ti2O9", "space_group": "P-1", "property": "effective masses", "method": {"name": "r²SCAN+U without spin–orbit coupling or phonons, as the bare bands' conductivity masses, averaged over each edge's carriers at 300 K", "program": "The DFT code and BoltzTraP2 26.3.1"}, "notes": ["A carrier's mass is the harmonic mean over directions.", "The distance to the next band is the least at one k-point, among the states within 0.1 eV of the edge.", "A density-of-states mass is that of one band with both spins which would hold as many carriers.", "The moments are held in their order, which a real crystal may have lost at 300 K. Another order, even of nearly the same energy, can halve or double a heavy mass.", "These masses can depend strongly on the U, and with the same U two codes differed by a quarter in one of our tests. Real carriers in such a crystal may hop as small polarons, which are left out.", "Coordinates of k are in the reciprocal axes of the conventional cell.", "The remaining notes are on the crystal's structure and ground state.", "In our tests on oxides, the gap in r²SCAN with a U missed measured ones by 0.5 eV on average, and was about as often too wide as too narrow.", "r²SCAN+U can choose the wrong magnetic order, or give one to a crystal that really has none."], "caution": "Some of these results are doubtful; see the notes after them.", "structure": {"cell": {"a": 5.083, "b": 5.449, "c": 11.671, "alpha": 97.22, "beta": 102.28, "gamma": 90.05}, "sites": [["Fe", "2i", 0.0527, 0.339, 0.0984], ["Fe", "2i", 0.1148, 0.8315, 0.2357], ["Fe", "2i", 0.2791, 0.9967, 0.575], ["Fe", "2i", 0.3768, 0.6788, 0.7603], ["Ti", "2i", 0.2211, 0.5164, 0.4288], ["Ti", "2i", 0.4581, 0.1619, 0.9023], ["O", "2i", 0.0577, 0.8455, 0.395], ["O", "2i", 0.1189, 0.9181, 0.8303], ["O", "2i", 0.1307, 0.6324, 0.6002], ["O", "2i", 0.2014, 0.6887, 0.0723], ["O", "2i", 0.236, 0.406, 0.8328], ["O", "2i", 0.2979, 0.4848, 0.2784], ["O", "2i", 0.3976, 0.1814, 0.0573], ["O", "2i", 0.4473, 0.2659, 0.4934], ["O", "2i", 0.4686, 0.9891, 0.2587]], "relaxed_in": "r²SCAN+U (U = 2.5 eV on Fe and 1.4 eV on Ti)", "starting_structure": "a calculated one from the Materials Project"}, "values": {"electron_mass_mₑ": 35, "electron_masses_by_direction_mₑ": {"at 27° from b": 26, "at 12° from [011]": 40, "at 11° from the normal to the bc plane": 45}, "electron_density_of_states_mass_mₑ": 13, "effective_density_of_conduction_states_at_300_K_per_cm3": 1.2e+21, "conduction_bottom_at": "near k = (0.27, 0.31, −0.27)", "distance_to_the_next_conduction_band_of_its_spin_eV": 0.0, "distance_to_the_conduction_bottom_of_the_other_spin_eV": 0.4, "hole_mass_mₑ": 14, "hole_masses_by_direction_mₑ": {"at 12° from a": 8.6, "at 15° from the normal to the ab plane": 15, "at 10° from b": 45}, "hole_density_of_states_mass_mₑ": 7.5, "effective_density_of_valence_states_at_300_K_per_cm3": 5.2e+20, "valence_top_at": "zone-boundary point k = (0, 0.5, 0)", "distance_to_the_next_valence_band_of_its_spin_eV": 0.05, "distance_to_the_valence_top_of_the_other_spin_eV": 1.15}, "ground_state": {"method": "r²SCAN+U", "program": "dft", "energy_above_hull_meV_per_atom": 18, "magnetic_order": "ferrimagnetic"}, "notes_on_the_results": {"notes": ["HSE06 puts the valence top at zone-boundary point k = (0, 0.5, −0.5), so the holes' masses may differ from these.", "A check of the slopes at some points suggests that the interpolation makes the electrons about 10% too heavy."], "on_the_method": {"known_error": "We have no test on magnets or on bands as narrow as its electrons' and holes', whose masses depend strongly on the functional and the U, and whose real carriers often hop as small polarons."}}, "run_times": {"this_property": ["r²SCAN+U single point with band energies, 9 runs (30 atoms, 160 k-points, spin-polarised): from 31 s (bands at 1 k-point) to 3.2 min (bands at 160 k-points) on 16 vCPUs, summing to 17 min.", "BoltzTraP2, band interpolation and Boltzmann transport (30 atoms, 16 bands, 368 irreducible k-points): 10 s on 4 vCPUs (Intel Xeon).", "Together these used 4.6 vCPU-hours."]}}